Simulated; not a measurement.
{"formula": "CsCu2TcCl8", "space_group": "C2/m", "property": "magnetic ordering temperature, exchange couplings and magnons", "method": {"name": "r²SCAN+U+rVV10 (U = 3 eV on Cu) fit to collinear orders' energies, with a classical Monte Carlo", "program": "The DFT code and UppASD 6.0.2", "known_error": "On oxides and fluorides with a U it was mostly too low, and came within a quarter of the measured ordering temperature for 7 of 9 in our first test but only 1 of 11 in a second, where it gave 0.1 to 2 times the measured one, and it was far too high for a ferromagnetic iodide."}, "notes": ["These values belong to the calculated collinear order, which may well not be the real one, and another order would have others.", "The couplings are from the energies of collinear orders, with the relaxed crystal held. 10 runs were made, in cells of up to 24 atoms. The k-meshes have 60 to 72 points.", "The Curie–Weiss temperature is much rougher than an ordering temperature, and can have the wrong sign where couplings compete.", "With the same couplings, quantum spins S would have mean-field and Curie–Weiss temperatures (S + 1)/S times as large as these classical ones.", "With a U the couplings and magnons may still be too strong. Classical spins order too low, which can hide that in the temperature.", "The remaining notes are on the crystal's structure and ground state.", "r²SCAN+U+rVV10 can choose the wrong magnetic order, or give one to a crystal that really has none."], "caution": "Some of these results are doubtful; see the notes after them.", "values": {"curie_temperature_K": null}, "structure": {"cell": {"a": 9.919, "b": 6.763, "c": 9.383, "beta": 101.39}, "sites": [["Cs", "2a", 0, 0, 0], ["Cu", "4i", 0.3727, 0, 0.7033], ["Tc", "2c", 0, 0, 0.5], ["Cl", "4i", 0.2344, 0, 0.484], ["Cl", "4i", 0.3398, 0, 0.9235], ["Cl", "8j", 0.0396, 0.2451, 0.6826]], "relaxed_in": "r²SCAN+U+rVV10 (U = 3 eV on Cu)", "starting_structure": "a calculated one from the Alexandria database"}, "ground_state": {"method": "r²SCAN+U+rVV10", "program": "dft", "energy_above_hull_meV_per_atom": 93, "magnetic_order": "ferromagnetic", "kind_of_order_is_decided_in_this_method": false}, "notes_on_the_results": {"notes": ["The fit is too poor for any of the figures below to be given as a value. Such a misfit comes from couplings of more than two spins, from orbitals that are filled differently in different orders, or from longer couplings than could be fitted.", "They are fitted to E = −Σ J e·e over pairs of unit vectors, so a positive J favours parallel spins. There are 3 couplings, out to 9.4 Å, which take in those of longer bonds. Of the couplings, 2 are too small to tell from none, and taken as none. The fit misses the energies by 8.8 meV per spin, where those energies span 41 meV per spin. The spins are Tc 4.0 μB, by the orders' net moments. In this method it is a metal, whose couplings can reach much further than these cells show, so the fit is rougher than an insulator's.", "The chief couplings in meV, each with the first atom's number of such neighbours: Tc–Tc −8.8 (4 at 6.00 Å).", "All of one atom's couplings add up to: Tc −35.2 meV.", "Cooled in UppASD, the model ends in a spiral or canted state, 35 meV per spin below this order. In that state the Tc–Tc pairs at 6.00 Å that are parallel in this order have a mean cosine of −1.00.", "In a classical Monte Carlo (UppASD) the cooled state orders at 58 K, against 136 K in mean field. That state isn't the collinear order that was calculated. In one direction its order has next to no stiffness, since its layers or chains are hardly coupled or since couplings cancel, and a lone layer or chain of such spins never quite orders. So the Monte Carlo's figure is only an estimate: the temperature at which the order spreads across the finite sample that was simulated, or across one of its layers. Whether and where the real crystal orders would depend on its anisotropy and on quantum fluctuations, which are left out. The Curie–Weiss temperature is −136 K.", "The remaining notes are on the crystal's structure and ground state.", "The magnetic order is undecided, since the lowest states are too close to rank with confidence.", "The crystal has moments on Tc, which has no U, and in our tests on such compounds so narrow a gap in r²SCAN+U+rVV10 was typically a seventh of HSE06's."]}, "run_times": {"this_property": ["r²SCAN+U+rVV10 single point, 10 runs (24 atoms, spin-polarised): from 28 s to 1.7 min (both of those: 72 k-points) on 16 vCPUs, summing to 8.8 min.", "UppASD, classical Heisenberg Monte Carlo temperature scan with the model's ground state (1 spin and 2 couplings per cell, supercells of some thousands of spins): 92 s on 16 vCPUs (AMD EPYC).", "Together these used 2.7 vCPU-hours."]}}